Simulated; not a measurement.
{"formula": "C15H18ClIN2O2Pt", "space_group": "P-1", "property": "orbital make-up of the electronic states", "method": {"name": "r²SCAN+rVV10, with Löwdin's projections of the states", "program": "our DFT code", "known_error": "In our tests on 61 crystals, our DFT code and VASP agreed within 0.05 eV on a centre and 1 point on a share nine times in ten, but another choice of orbitals often changes a share by 10 to 60% of itself, and typically moves a centre by 0.1 eV, or by 0.3 for an early metal's d and 0.7 for a metal's p."}, "notes": ["Our DFT code projects the states on free atoms' orbitals, made orthogonal by Löwdin's method, and our own script averages over energy, so counts and shares are approximate.", "A shell's centre is the mean energy of the middle 80% of its filled states, over all its element's atoms, and its marks are the means around their 10% and 90% points. Its count includes its share of the bonds, so a formally empty shell has one too.", "Energies are from the valence-band top, and states are counted down to −12 eV. A shell may have gaps between its marks, so its centre is a mean and needn't be a level. Weight in a distant band can pull a mark far out, and the centre too.", "The shares of the highest filled and the lowest empty state are means over any states that are degenerate with them. Those within 0.3 eV can differ, since a flatter band nearby can outweigh that state.", "The rest of the states lies in shells that aren't named, such as most elements' outer s, or in no orbital, as between the atoms. Most metals' empty p shells aren't projected on, so their neighbours' counts and shares take in part of that weight.", "These states are calculated without spin–orbit coupling, which would split I 5p and Pt 5d.", "The remaining notes are on the crystal's structure and ground state.", "In a crystal of molecules, the gap in r²SCAN+rVV10 was typically 35 to 45% narrower than by G₀W₀ in our tests.", "With spin–orbit coupling a gap in r²SCAN+rVV10 is usually too narrow, so it needn't be nearer the real one than the gap without."], "caution": "Some of these results are doubtful; see the notes after them.", "structure": {"cell": {"a": 7.983, "b": 9.213, "c": 11.928, "alpha": 86.25, "beta": 90.56, "gamma": 70.99}, "sites": [["N", "2i", 0.1064, 0.4215, 0.2435], ["N", "2i", 0.3718, 0.2715, 0.118], ["H", "2i", 0.04, 0.1527, 0.4072], ["H", "2i", 0.044, 0.5762, 0.616], ["H", "2i", 0.0606, 0.716, 0.0503], ["H", "2i", 0.1465, 0.7109, 0.4009], ["H", "2i", 0.1765, 0.1544, 0.8231], ["H", "2i", 0.2556, 0.0499, 0.4658], ["H", "2i", 0.1635, 0.2505, 0.481], ["H", "2i", 0.2372, 0.3091, 0.6557], ["H", "2i", 0.2193, 0.5825, 0.9344], ["H", "2i", 0.2572, 0.7764, 0.2885], ["H", "2i", 0.2849, 0.6955, 0.6278], ["H", "2i", 0.3006, 0.8526, 0.7002], ["H", "2i", 0.3568, 0.7344, 0.4257], ["H", "2i", 0.3591, 0.8444, 0.0952], ["H", "2i", 0.3914, 0.6626, 0.7612], ["H", "2i", 0.4257, 0.929, 0.9022], ["H", "2i", 0.4573, 0.4166, 0.8216], ["H", "2i", 0.4801, 0.198, 0.4497], ["Pt", "2i", 0.2801, 0.2055, 0.2765], ["C", "2i", 0.0251, 0.5094, 0.6896], ["C", "2i", 0.035, 0.6531, 0.1244], ["C", "2i", 0.0988, 0.2744, 0.8053], ["C", "2i", 0.1346, 0.4994, 0.1484], ["C", "2i", 0.132, 0.3579, 0.7123], ["C", "2i", 0.1715, 0.1592, 0.4253], ["C", "2i", 0.2742, 0.7025, 0.3654], ["C", "2i", 0.2732, 0.4135, 0.0758], ["C", "2i", 0.3013, 0.4694, 0.9687], ["C", "2i", 0.3636, 0.435, 0.4121], ["C", "2i", 0.3707, 0.734, 0.6825], ["C", "2i", 0.4339, 0.3768, 0.9057], ["C", "2i", 0.4579, 0.2786, 0.3756], ["C", "2i", 0.4637, 0.7681, 0.0489], ["C", "2i", 0.4993, 0.8167, 0.9421], ["O", "2i", 0.2913, 0.4614, 0.5015], ["O", "2i", 0.3638, 0.548, 0.335], ["I", "2i", 0.0543, 0.095, 0.1528], ["Cl", "2i", 0.4921, 0.9628, 0.2995]], "relaxed_in": "r²SCAN+rVV10", "starting_structure": "a measured one from the Crystallography Open Database"}, "values": {"filled_shells": {"N 2p": {"electrons_per_atom": 3.4, "centre_eV": -5.55, "lower_mark_eV": -9.8, "upper_mark_eV": -1.9}, "H 1s": {"electrons_per_atom": 0.7, "centre_eV": -5.67, "lower_mark_eV": -10.7, "upper_mark_eV": -2.7}, "Pt 5d": {"electrons_per_atom": 8.2, "centre_eV": -2.9, "lower_mark_eV": -6.1, "upper_mark_eV": -0.8}, "C 2p": {"electrons_per_atom": 2.8, "centre_eV": -5.01, "lower_mark_eV": -9.1, "upper_mark_eV": -1.8}, "O 2p": {"electrons_per_atom": 4.4, "centre_eV": -3.91, "lower_mark_eV": -7.6, "upper_mark_eV": -1.1}, "I 5p": {"electrons_per_atom": 5.5, "centre_eV": -0.42, "lower_mark_eV": -2.5, "upper_mark_eV": 0.0}, "Cl 3p": {"electrons_per_atom": 5.5, "centre_eV": -1.87, "lower_mark_eV": -4.1, "upper_mark_eV": -0.6}}, "shares_within_0.3_eV_of_the_valence_band_top_percent": {"I 5p": 84, "C 2p": 5, "Pt 5d": 4, "O 2p": 2, "Cl 3p": 2, "H 1s": 1, "N 2p": 1, "the rest": 2}, "shares_within_0.3_eV_of_the_conduction_band_bottom_percent": {"C 2p": 65, "N 2p": 23, "Pt 5d": 4, "I 5p": 3, "Cl 3p": 1, "the rest": 4}, "shares_of_the_highest_filled_state_percent": {"I 5p": 81, "C 2p": 7, "Pt 5d": 5, "Cl 3p": 2, "H 1s": 1, "N 2p": 1, "O 2p": 1, "the rest": 2}, "shares_of_the_lowest_empty_state_percent": {"C 2p": 62, "N 2p": 23, "Pt 5d": 5, "I 5p": 2, "Cl 3p": 1, "O 2p": 1, "H 1s": 1, "the rest": 5}}, "ground_state": {"method": "r²SCAN+rVV10", "program": "our DFT code", "energy_above_hull_meV_per_atom": 204, "magnetic_order": "none"}, "notes_on_the_results": {"notes": ["What a shell has below the lowest energy that is counted, as in the 2s bands of N, O and F, is left out, so its count can be short. That limit may run through a band here, so the marks and centres of H 1s may depend on it.", "The remaining notes are on the crystal's structure and ground state.", "The ground state's band edges weren't searched for again with spin–orbit coupling, so its gap with that may be too wide."]}, "run_times": {"this_property": ["Our DFT code, r²SCAN+rVV10 single point with density of states (80 atoms, 36 k-points, 280-point k-mesh for the density of states): 11 min on 16 vCPUs (Intel Xeon)."]}}